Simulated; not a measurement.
{"formula": "LaNi2Pt", "space_group": "R-3m", "property": "Bader charges", "method": {"name": "r²SCAN, with Bader's analysis of the density", "program": "our DFT code", "known_error": "In our tests on over 100 crystals, our DFT code's and VASP's mean charges of an element differed by 0.01 e in the median, and by about 0.3 e at most, in perchlorates, where our DFT code's match a calculation with all the electrons."}, "notes": ["Sites are numbered by element in the order of the structure's list, and are given only where an element's atoms differ by 0.05 e or more.", "A Bader charge is not an oxidation state: in a salt it's usually smaller, and in an alloy it also counts how the atoms share the space.", "Our own script averages the atoms' charges, and gives any maximum of the density on a bond between two like atoms of a non-metal or metalloid to those atoms.", "Electrons between the atoms, as in an electride, count as an atom's unless the density has a maximum there.", "The values leave out spin–orbit coupling."], "caution": "The crystal's structure or ground state is in some doubt; see the notes after the results.", "values": {"mean_charges_e": {"La": 1.39, "Ni": -0.23, "Pt": -0.94}, "charges_of_unlike_sites_e": {"La1": 1.54, "La2": 1.31, "Pt1": -1.2, "Pt2": -0.81}, "mean_basin_volumes_Å3": {"La": 19.5, "Ni": 13.7, "Pt": 19.6}}, "structure": {"cell": {"a": 5.184, "c": 25.697}, "sites": [["La", "3a", 0, 0, 0], ["La", "6c", 0, 0, 0.1369], ["Ni", "18h", 0.1649, 0.8351, 0.2511], ["Pt", "3b", 0, 0, 0.5], ["Pt", "6c", 0, 0, 0.3327]], "relaxed_in": "r²SCAN", "starting_structure": "a calculated one from the Open Quantum Materials Database"}, "ground_state": {"method": "r²SCAN", "program": "our DFT code", "energy_above_hull_meV_per_atom": 112, "magnetic_order": "ferromagnetic"}, "notes_on_the_results": {"notes": ["The remaining notes are on the crystal's structure and ground state.", "DFT often gives a metal weak moments that the real one lacks, so this one's may not be real."]}, "run_times": {"this_property": ["Our DFT code, r²SCAN single point with Bader charges (12 atoms, 512 k-points, spin-polarised): 47 s on 16 vCPUs (Intel Xeon)."]}}